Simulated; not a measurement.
{"formula": "CaTiIrO6", "space_group": "P-31c", "property": "magnetic ordering temperature, exchange couplings and magnons", "method": {"name": "r²SCAN linear response, with a classical Monte Carlo", "program": "The DFT code and UppASD 6.0.2", "known_error": "On insulators it came within a fifth of the measured ordering temperature for 10 of 16 in our first test, but within a quarter for only 3 of 11 in a second, where it gave 0.5 to 5 times the measured one."}, "notes": ["These values belong to the calculated collinear order, which may well not be the real one, and another order would have others.", "The spins are turned slightly, with all the electrons free to relax, and the energy is mapped on E = −Σ J e·e over pairs of unit vectors, so a positive J favours parallel spins.", "The response is on a k-mesh of 64 points, with 372 empty bands and a smearing of 0.05 eV.", "The model leaves out anisotropy, which can hold a collinear order against a small gain.", "The Curie–Weiss temperature is much rougher than an ordering temperature, and can have the wrong sign where couplings compete.", "A coupling's neighbours are the number of such pairs that an atom of its first site has, on average.", "With the same couplings, quantum spins S would have mean-field and Curie–Weiss temperatures (S + 1)/S times as large as these classical ones.", "The values leave out spin–orbit coupling.", "The remaining notes are on the crystal's structure and ground state.", "With spin–orbit coupling a gap in r²SCAN is usually too narrow, so it needn't be nearer the real one than the gap without.", "The magnetic orders were compared without spin–orbit coupling, which is strong on Ir, and can change which is lowest.", "r²SCAN can choose the wrong magnetic order, or give one to a crystal that really has none."], "caution": "Some of these results are doubtful; see the notes after them.", "values": {"neel_temperature_K": null, "mean_field_temperature_K": null, "curie_weiss_temperature_K": -218, "model_keeps_the_order": false, "magnon_bandwidth_meV": null, "mean_spins_with_what_they_induce_μB": {"Ir": 2.84}, "chief_couplings": [{"pair": "Ir–Ir", "distance_Å": 5.12, "neighbours": 6, "spins": "67% opposed", "J_meV": -7.53}, {"pair": "Ir–Ir", "distance_Å": 5.81, "neighbours": 6, "spins": "67% opposed", "J_meV": -1.39}, {"pair": "Ir–Ir", "distance_Å": 7.75, "neighbours": 6, "spins": "parallel", "J_meV": -0.2}]}, "structure": {"cell": {"a": 5.121, "c": 10.014}, "sites": [["Ca", "2b", 0, 0, 0], ["Ti", "2c", "1/3", "2/3", 0.25], ["Ir", "2d", "2/3", "1/3", 0.25], ["O", "12i", 0.0049, 0.3695, 0.6443]], "relaxed_in": "r²SCAN", "starting_structure": "a calculated one from the Alexandria database"}, "ground_state": {"method": "r²SCAN", "program": "dft", "energy_above_hull_meV_per_atom": 39, "magnetic_order": "antiferromagnetic", "kind_of_order_is_decided_in_this_method": false}, "notes_on_the_results": {"notes": ["In this calculation it is an insulator. The moment on O (0.19 μB) counts as induced, and not as a spin.", "All of one atom's couplings add up to: Ir +17.1 meV. In such a sum each counts as positive where it favours this order. The model fades them out between 7 and 14 Å, and each sum is of the faded ones, though the chief couplings are given whole. Pairs that the crystal's symmetry relates have different couplings in this order, which no Heisenberg model on a rigid lattice would give. The couplings are therefore averaged, and then add up to: Ir +16.6 meV. In the model, parallel spins lie 36 meV per spin above this order, with the structure held.", "Cooled in UppASD, the model ends in a spiral or canted state, 2.6 meV per spin below this order. That gain is 23.9% of the cooled state's energy. In that state the Ir–Ir pairs at 5.12 Å that are parallel in this order have a mean cosine of −0.65, and the Ir–Ir pairs at 5.12 Å that are opposed in this order have a mean cosine of −0.42. That is for the averaged couplings. With those that were calculated, a small turn lowers this order's energy markedly, so a canted state or another order may lie lower.", "In a classical Monte Carlo (UppASD) the cooled state orders at 26 K, against 84 K in mean field. Since that state isn't the collinear order that was calculated, neither of its temperatures is given as a value. Couplings from small turns may not hold so far from the calculated order, so they suggest only that turning some spins would lower it. In one direction its order has next to no stiffness, since its layers or chains are hardly coupled or since couplings cancel, and a lone layer or chain of such spins never quite orders. So the Monte Carlo's figure is only an estimate: the temperature at which the order spreads across the finite sample that was simulated, or across one of its layers. Whether and where the real crystal orders would depend on its anisotropy and on quantum fluctuations, which are left out.", "In our tests this response put near neighbours' couplings up to about 4 meV too far in favour of the order that it started from. With couplings as weak as these, that can decide whether the order is stable, and raise its temperature and its magnons' energies and speeds.", "The remaining notes are on the crystal's structure and ground state.", "The magnetic order is undecided, since the states that were compared may fill their orbitals differently.", "The ground state's band edges weren't searched for again with spin–orbit coupling, so its gap with that may be too wide.", "Without a U, the gap in r²SCAN of a compound with moments on an open d shell can be several times too narrow."]}, "run_times": {"this_property": ["r²SCAN single point (36 atoms, 45 k-points, spin-polarised, light settings): 15 s on 16 vCPUs (AMD EPYC).", "r²SCAN single point with exchange couplings (36 atoms, 64 k-points, spin-polarised): 17 min on 16 vCPUs (AMD EPYC).", "UppASD, classical Heisenberg Monte Carlo temperature scan with the model's ground state (4 spins and 220 couplings per cell, supercells of some thousands of spins): 94 s on 16 vCPUs (AMD EPYC).", "Together these used 5.1 vCPU-hours."]}}